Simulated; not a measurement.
{"formula": "Y4Ni3Au", "space_group": "Pmm2", "property": "electric field gradients and quadrupole couplings", "method": {"name": "r²SCAN", "program": "our DFT code", "known_error": "These runs use's own PAW data, which differ from the ground state's."}, "notes": ["The gradients are for atoms at rest. Vzz is the tensor's principal value of largest size. A coupling is the size of eQVzz/h, for the isotope's tabulated quadrupole moment Q (Stone, IAEA, INDC(NDS)-0833, 2021). A site's number counts its element's sites in the structure's order.", "Spin–orbit coupling is left out, which can move the gradients at and beside Au. In our tests it moved some heavy elements' by next to nothing, and Bi's in Bi₂Se₃ by over half."], "caution": "Some of these results are doubtful; see the notes after them.", "values": {"sites": {"Y1": {"Vzz_1e21_V_per_m2": 3.03, "asymmetry": 0.05}, "Y2": {"Vzz_1e21_V_per_m2": 1.75, "asymmetry": 0.32}, "Y3": {"Vzz_1e21_V_per_m2": -1.78, "asymmetry": 0.7}, "Y4": {"Vzz_1e21_V_per_m2": -1.55, "asymmetry": 0.27}, "Ni1": {"Vzz_1e21_V_per_m2": -3.53, "asymmetry": 0.2, "isotope": "61Ni", "quadrupole_coupling_size_MHz": 13.8, "highest_NQR_line_MHz": 6.97}, "Ni2": {"Vzz_1e21_V_per_m2": -4.08, "asymmetry": 0.03, "isotope": "61Ni", "quadrupole_coupling_size_MHz": 16.0, "highest_NQR_line_MHz": 7.99}, "Ni3": {"Vzz_1e21_V_per_m2": -2.27, "asymmetry": 0.27, "isotope": "61Ni", "quadrupole_coupling_size_MHz": 8.9, "highest_NQR_line_MHz": 4.5}, "Au": {"Vzz_1e21_V_per_m2": 21.0, "asymmetry": 0.83, "Vzz_axis": "along a", "isotope": "197Au", "quadrupole_coupling_size_MHz": 278, "highest_NQR_line_MHz": 154}}}, "structure": {"cell": {"a": 3.783, "b": 4.343, "c": 10.244}, "sites": [["Y", "1a", 0, 0, 0], ["Y", "1b", 0, 0.5, 0.2945], ["Y", "1c", 0.5, 0, 0.5067], ["Y", "1d", 0.5, 0.5, 0.7728], ["Ni", "1a", 0, 0, 0.7115], ["Ni", "1b", 0, 0.5, 0.5747], ["Ni", "1c", 0.5, 0, 0.2257], ["Au", "1d", 0.5, 0.5, 0.0683]], "relaxed_in": "r²SCAN", "starting_structure": "a calculated one from the Alexandria database"}, "ground_state": {"method": "r²SCAN", "program": "our DFT code", "energy_above_hull_meV_per_atom": 19, "magnetic_order": "none"}, "notes_on_the_results": {"notes": ["By Löwdin's projections in our DFT code, Au's d orbitals hold 9.55 electrons, and dxy + dx²−y² − (dxz + dyz)/2 − dz² is −0.02, with z along the axis of Vzz. These counts move charge from anions to cations, so they compare only between sites with like neighbours, and to about 0.03 electron. A positive imbalance makes Vzz more positive, but uneven p orbitals, which aren't counted, often outweigh it.", "The gradient at Au is less sure than the known error says. Those of linear gold(I) were 11 to 38% too small, and those of square-planar gold(III) up to 1.9 mm/s off, most of all where the measured one is near zero.", "The gradient at Ni1, Ni2 and Ni3 is less sure than the known error says. In our repeats of gradients over 0.3 × 10²¹ V/m² that passed our other checks, our DFT code's and VASP's sizes differed by over a quarter at 17 of 48 sites of Ni, against 4% of the sites of most other elements.", "At Y1, Y2, Y3, Y4, Ni1, Ni2 and Ni3, a coarser mesh of k-points may change the gradient by up to a quarter, or by 0.04 × 10²¹ V/m² where it is small.", "Where the asymmetry is near 1, Vzz's sign and axis say little."]}, "run_times": {"this_property": ["Our DFT code, r²SCAN single point with electric field gradients (8 atoms, 2,340 k-points): 2.4 min on 4 vCPUs (Intel Xeon).", "Our DFT code, r²SCAN single point with electric field gradients on a coarser k-mesh as a check (8 atoms, 1,144 k-points): 71 s on 4 vCPUs (Intel Xeon).", "Our DFT code, r²SCAN single point (8 atoms, 528 k-points): 67 s on 4 vCPUs (AMD EPYC).", "Together these used 19 vCPU-minutes."]}}